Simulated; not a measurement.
{"formula": "NpBe13", "space_group": "Fm-3c", "property": "altermagnetism and spin splitting", "method": {"name": "r²SCAN", "program": "dft", "known_error": "Its classing of a given order agreed with a second analysis for all 137 antiferromagnets in our tests, so it is as sure as the calculated order and structure."}, "notes": ["These values belong to the calculated collinear order, which may well not be the real one, and another order would have others.", "In the calculated order, spins are opposed in all of the Np–Np pairs at 5.12 Å and in none at 7.24 Å. The real crystal's pattern can be another.", "The values leave out spin–orbit coupling.", "The remaining notes are on the crystal's structure and ground state.", "A partly filled 5f shell has several states in r²SCAN, and a calculation can end in one that is up to 0.1 eV per atom above the lowest, with another gap and another ranking of the magnetic orders. In our tests, r²SCAN's volumes for metals with moments on uranium, plutonium or americium ran from 6% too small to 15% too large.", "The moments on neptunium are the spins alone, without the orbital moment, which opposes the spin and is usually as large or larger. The real moments on neptunium, and their order, may be quite different, and in many such metals they vanish.", "DFT can miss strong correlation in the 5f bands of neptunium, so the real states at the Fermi level may be quite different.", "r²SCAN can give a metal moments that are too large, or that the real one lacks, and can choose the wrong order."], "caution": "The crystal's structure or ground state is in some doubt; see the notes after the results.", "values": {"is_altermagnet": false, "largest_spin_moment_within_a_sphere_μB": 3.54}, "measured": ["Measured: ordered moment 1.16 μB (NaZn13 type, for Np, first of two moments, noncollinear, neutron diffraction).", "Measured: ordered moment 0.94 μB (NaZn13 type, for Np, second of two moments, noncollinear, neutron diffraction)."], "structure": {"cell": {"a": 10.242}, "sites": [["Np", "8a", 0.25, 0.25, 0.25], ["Be", "8b", 0, 0, 0], ["Be", "96i", 0, 0.1141, 0.1761]], "relaxed_in": "r²SCAN", "starting_structure": "a calculated one from the Materials Project"}, "ground_state": {"method": "r²SCAN", "program": "dft", "energy_above_hull_meV_per_atom": 0, "magnetic_order": "antiferromagnetic"}, "notes_on_the_results": {"notes": ["It isn't an altermagnet, since an inversion takes one spin's atoms to the other's, which makes the two spins' bands the same at every k-point. None of the orders that were searched is one.", "The remaining notes are on the crystal's structure and ground state.", "A distortion to a lower symmetry strains the crystal by up to 0.3% and shifts atoms by up to 0.01 Å, which is averaged out in the structure that is given."]}}